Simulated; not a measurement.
{"formula": "K3AlAs2", "space_group": "P-1", "property": "point defect", "of": {"defect": "K vacancy", "site": ["K", "2i", 0.2157, 0.5809, 0.257]}, "method": {"name": "HSE06 supercell at one k-point, with the atoms held where r²SCAN+rVV10 left them after a search in PBEsol, and corrected for its size", "program": "VASP 6.6.1, with our DFT code for the band gap and the permittivities, and pydefect 0.10.1 for the correction", "known_error": "This sort of defect wasn't checked systematically, but donors' levels deeper than 0.1 eV were 0.3 eV from measured ones on average, and anion vacancies' 0.5 eV; it binds localised holes less deeply than our study in r²SCAN, by up to 2 eV in the widest gaps."}, "caution": "Some of these results are doubtful; see the notes after them.", "values": {"host_band_gap_eV": 1.16, "stable_charges": [0, -1], "further_charges_may_be_stable": true, "transition_levels": [{"charges": "0/-1", "above_valence_band_eV": null, "below_conduction_band_eV": null}]}, "structure": {"cell": {"a": 8.983, "b": 12.05, "c": 15.443, "alpha": 96.96, "beta": 106.77, "gamma": 108}, "sites": [["K", "2i", 0.0122, 0.2611, 0.317], ["K", "2i", 0.0182, 0.101, 0.6941], ["K", "2i", 0.0698, 0.3923, 0.5897], ["K", "2i", 0.1531, 0.5812, 0.9757], ["K", "2i", 0.1701, 0.0747, 0.1562], ["K", "2i", 0.2157, 0.5809, 0.257], ["K", "2i", 0.3061, 0.8743, 0.9796], ["K", "2i", 0.3323, 0.7443, 0.6179], ["K", "2i", 0.3847, 0.3994, 0.8519], ["K", "2i", 0.3994, 0.8793, 0.4155], ["K", "2i", 0.4198, 0.0698, 0.7543], ["K", "2i", 0.4643, 0.4178, 0.3086], ["Al", "2i", 0.0867, 0.2318, 0.9468], ["Al", "2i", 0.1683, 0.1109, 0.5098], ["Al", "2i", 0.4173, 0.3559, 0.5088], ["Al", "2i", 0.4287, 0.2815, 0.0771], ["As", "2i", 0.1337, 0.9061, 0.54], ["As", "2i", 0.172, 0.7942, 0.1586], ["As", "2i", 0.2269, 0.373, 0.0948], ["As", "2i", 0.2775, 0.1284, 0.9315], ["As", "2i", 0.2852, 0.5112, 0.4614], ["As", "2i", 0.3023, 0.6635, 0.8147], ["As", "2i", 0.3071, 0.1582, 0.3916], ["As", "2i", 0.3661, 0.2797, 0.646]], "relaxed_in": "r²SCAN+rVV10", "starting_structure": "a measured one from the Crystallography Open Database"}, "ground_state": {"method": "r²SCAN+rVV10", "program": "our DFT code", "energy_above_hull_meV_per_atom": 0, "magnetic_order": "none"}, "notes_on_the_results": {"notes": ["Charges from +1 to −1 were calculated, in a supercell of 96 atoms whose images lie 12.6 Å apart. There, at one mean-value k-point, away from Γ, VASP relaxed 13 defect structures with PBEsol, and then, with r²SCAN+rVV10, the best at each charge that the defect held. A relaxation stops, often at its first step in the second functional, once it is predicted to gain under 4 meV more in the first or 8 meV in the second, and that gain is counted. One that runs out of steps may have up to 50 meV left. The size correction (after Kumagai and Oba) uses a static permittivity of 9.0 to 13.5 by axis. Of three sites it is on the one that is lowest at a charge of −1, by 0.13 and 0.51 eV in PBEsol. Its other charges were started only there, and on another site its levels may differ. Of the twelve sites that K has, only three were calculated.", "VASP then ran HSE06 on two of the defect's structures and on the perfect cell, with the atoms held. Those are the states that were stable in r²SCAN or might become so, and the hybrid hasn't tested any other charge. The valence-band top is the perfect cell's highest level, moved by r²SCAN's step from its k-point to the true top, and the gap of 1.2 eV is HSE06's by our DFT code.", "As the Fermi level rises through the gap, the defect's charge goes from 0 to −1. (0/−1) isn't settled: at a charge of 0, the study in r²SCAN, with self-interaction taken out, traps its hole, and the hybrid binds it less than that study does, and by under 0.6 eV if at all, on a structure from that study. It isn't known whether the defect can turn positive.", "Counting from the valence-band top, the study from r²SCAN+rVV10's energies, in the same gap, has (0/−1) at 0.38 eV. That study's energy at a charge of 0 isn't plain r²SCAN's, whose self-interaction tends to spread a carrier. The trapped hole's energy is taken from its orbital, as calculated in the same structure without that carrier.", "At a charge of −1, one K atom nearby moves 3.2 Å, into the empty site (so that the vacancy is then on that atom's site), and then has 4 As at 3.30 to 3.54 Å and 5 K at 3.67 to 3.90 Å.", "With self-interaction taken out, the study in r²SCAN traps a hole 0.38 eV from the valence-band top, at a charge of 0. Methods can differ by half an eV or more on such a carrier, even on one structure.", "These further numbers aren't settled. A state at a charge of 0 isn't counted, since a carrier is bound less than in r²SCAN with its self-interaction taken out. If it is counted, then by HSE06's own states, at 0 and −1, (0/−1) lies 0.17 eV above the valence-band top. The energy of so spread a hole depends on the cell. At its one k-point, the perfect crystal's highest filled level lies 0.01 eV below the valence-band top, and the hole gains up to 0.04 eV by exchange with itself.", "At a charge of −1 the vacancy has moved from the site that is named to a neighbouring one, which may be of another kind. Only the nearest neighbours are listed, so longer bonds may be left out.", "No starting structure put a second hole into the first one's distortion, so a state with two may lie lower than any here, which would deepen its level or add one.", "Another form of this crystal is 3 meV per atom lower, so this one may be unstable to a distortion that this supercell can't hold.", "The remaining notes are on the crystal's structure and ground state.", "At its size, the gap in r²SCAN+rVV10 is typically 20 to 40% too narrow, by our tests, and can be under half the real one."]}, "run_times": {"this_property": ["Our DFT code, r²SCAN single point, 2 runs (48 atoms): 19 s (8 k-points) and 29 s (30 k-points) on 16 vCPUs.", "Our DFT code, r²SCAN single point with band energies, 3 runs (48 atoms, 18 k-points): from 20 s (bands at 7 k-points) to 2.4 min (bands at 94 k-points) on 16 vCPUs, summing to 3.6 min.", "Our DFT code, HSE06 single point (48 atoms, 4 k-points): 14 min on 32 vCPUs (Intel Xeon).", "Our DFT code, r²SCAN DFPT Γ-point phonons, permittivity and Born charges with their ground state (48 atoms, 18 k-points, further k-points of its own for the field's response): 93 min on 16 vCPUs (Intel Xeon).", "pydefect, finite-size charge corrections, 18 runs: 2 to 4 s each on 4 vCPUs (AMD EPYC), summing to 51 s.", "Its runs, timed or not, include those on the perfect crystal, and the semilocal search for the defect's structures."]}}